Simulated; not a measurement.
{"formula": "La12Pd5In", "space_group": "Immm", "property": "electric field gradients and quadrupole couplings", "method": {"name": "r²SCAN", "program": "our DFT code", "known_error": "In our tests on 74 crystals, 83 quadrupole couplings of various elements lay typically 10% from the measured ones, and within 25% four times in five, though small ones can be far off."}, "notes": ["The gradients are for atoms at rest. Vzz is the tensor's principal value of largest size. A coupling is the size of eQVzz/h, for the isotope's tabulated quadrupole moment Q (Stone, IAEA, INDC(NDS)-0833, 2021). A site's number counts its element's sites in the structure's order.", "Spin–orbit coupling is left out, which can move the gradients at and beside In. In our tests it moved some heavy elements' by next to nothing, and Bi's in Bi₂Se₃ by over half."], "caution": "Some of these results are doubtful; see the notes after them.", "values": {"sites": {"La1": {"Vzz_1e21_V_per_m2": 8.18, "asymmetry": 0.94, "isotope": "139La", "quadrupole_coupling_size_MHz": 40.7, "highest_NQR_line_MHz": 7.89}, "La2": {"Vzz_1e21_V_per_m2": -4.26, "asymmetry": 0.19, "isotope": "139La", "quadrupole_coupling_size_MHz": 21.2, "highest_NQR_line_MHz": 4.53}, "La3": {"Vzz_1e21_V_per_m2": -7.1, "asymmetry": 0.43, "isotope": "139La", "quadrupole_coupling_size_MHz": 35.4, "highest_NQR_line_MHz": 7.44}, "Pd1": {"Vzz_1e21_V_per_m2": -13.8, "asymmetry": 0.09, "isotope": "105Pd", "quadrupole_coupling_size_MHz": 220, "highest_NQR_line_MHz": 65.9}, "Pd2": {"Vzz_1e21_V_per_m2": 11.3, "asymmetry": 0.75, "isotope": "105Pd", "quadrupole_coupling_size_MHz": 181, "highest_NQR_line_MHz": 49.8}, "Pd3": {"Vzz_1e21_V_per_m2": -13.4, "asymmetry": 0.57, "isotope": "105Pd", "quadrupole_coupling_size_MHz": 214, "highest_NQR_line_MHz": 60.7}, "In": {"Vzz_1e21_V_per_m2": 2.92, "asymmetry": 0.52, "Vzz_axis": "along b", "isotope": "115In", "quadrupole_coupling_size_MHz": 54.5, "highest_NQR_line_MHz": 8.88}}}, "structure": {"cell": {"a": 9.947, "b": 10.378, "c": 10.804}, "sites": [["La", "8l", 0, 0.186, 0.2122], ["La", "8m", 0.3037, 0, 0.3268], ["La", "8n", 0.2967, 0.1784, 0], ["Pd", "2a", 0, 0, 0], ["Pd", "4g", 0, 0.3574, 0], ["Pd", "4j", 0.5, 0, 0.1329], ["In", "2c", 0.5, 0.5, 0]], "relaxed_in": "r²SCAN", "starting_structure": "a calculated one from the Alexandria database"}, "ground_state": {"method": "r²SCAN", "program": "our DFT code", "energy_above_hull_meV_per_atom": 17, "magnetic_order": "none"}, "notes_on_the_results": {"notes": ["By Löwdin's projections, In's p orbital along the axis of Vzz holds 0.87 electrons, and the two across it 0.83 each on average. These counts move charge from anions to cations, so they compare only between sites with like neighbours, and to about 0.03 electron. In our tests an imbalance of under 0.2 electron followed the gradient poorly.", "The gradient at Pd1, Pd2 and Pd3 is what is left of large parts that cancel. In our repeats of gradients over 0.3 × 10²¹ V/m² that passed our other checks, our DFT code's and VASP's sizes differed by over a quarter at 3 of 36 sites of Pd and 12 of 55 of Pt.", "At La1, La2, La3, Pd1, Pd2 and Pd3, a coarser mesh of k-points may change the gradient by up to a quarter, or by 0.04 × 10²¹ V/m² where it is small.", "Where the asymmetry is near 1, Vzz's sign and axis say little."]}, "run_times": {"this_property": ["Our DFT code, r²SCAN single point with electric field gradients, 2 runs (18 atoms): 28 s (192 k-points) and 37 s (7×7×7 k-mesh) on 16 vCPUs (AMD EPYC).", "Our DFT code, r²SCAN single point (18 atoms, 192 k-points): 38 s on 16 vCPUs (AMD EPYC).", "Together these used 27 vCPU-minutes."]}}